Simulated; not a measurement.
{"formula": "Ca2ZnBiAs", "space_group": "P2_1/m", "property": "large polarons", "method": {"name": "r²SCAN+rVV10, by Fröhlich's model and Feynman's solution of it, from the band masses, the Born charges and the vibrations at Γ, with the response to a field in r²SCAN", "program": "dft", "known_error": "In our tests on six simple semiconductors and halides, the electrons' coupling lay within 20% of the value that follows from measurements in five (listed by Devreese, arXiv:cond-mat/0004497) and was half of it in CuCl (whose measured phonon we took from memory), and holes, edges of d or f bands and compounds of Pb, Bi or Po weren't tested."}, "notes": ["Spin–orbit coupling is left out. Where an edge is made of the levels of Bi or As, other than s levels, it can change that carrier's mass severalfold, and the other values change with the mass.", "Masses are in electron masses, at the polar phonons' energy from each band edge, and α is the Fröhlich coupling. The model leaves out short-range forces, which can trap a carrier whatever its α.", "Here k is in the reciprocal vectors of the cell that is given.", "The remaining notes are on the crystal's structure and ground state.", "Without spin–orbit coupling, the gap in r²SCAN+rVV10 of a compound of Pb, Bi or Po can be far wider than the real one, as it is in PbTe and Bi₂Te₃.", "With spin–orbit coupling a gap in r²SCAN+rVV10 is usually too narrow, so it needn't be nearer the real one than the gap without."], "caution": "Some of these results are doubtful; see the notes after them.", "structure": {"cell": {"a": 7.471, "b": 4.366, "c": 8.913, "beta": 105.8}, "sites": [["Ca", "2e", 0.1857, 0.25, 0.3964], ["Ca", "2e", 0.2244, 0.25, 0.9764], ["Zn", "2e", 0.511, 0.25, 0.7321], ["Bi", "2e", 0.7073, 0.25, 0.302], ["As", "2e", 0.8354, 0.25, 0.8213]], "relaxed_in": "r²SCAN+rVV10", "starting_structure": "a calculated one from the Alexandria database"}, "values": {"electron_frohlich_coupling": 0.718, "electron_polaron_binding_meV": 16, "electron_polaron_mass_m_e": 0.75, "hole_frohlich_coupling": 0.397, "hole_polaron_binding_meV": 9.0, "hole_polaron_mass_m_e": 0.13, "mean_longitudinal_polar_phonon_meV": 23}, "ground_state": {"method": "r²SCAN+rVV10", "program": "dft", "energy_above_hull_meV_per_atom": 63, "magnetic_order": "none"}, "notes_on_the_results": {"notes": ["ε∞ is 11.47 and ε₀ is 18.8, and 1/ε∞ − 1/ε₀, as a mean over directions, is 0.0348. The longitudinal polar modes that screen most lie between 13 and 34 meV.", "Electrons, at a point near k = (0.28, 0.49, −0.12): the conductivity mass is 0.66, and α uses ⟨√m⟩² = 0.67, over 2 bands. Summed over the polar modes, α is 0.72, and with a mean phonon of 23 meV the length √(ħ/2mω) is 15.8 Å. The polaron is bound by 16.4 meV, and its mass is 0.75. By direction and band, the masses run from about 0.27 to 1.4 or more, so one mass stands for them only roughly. Another valley at Γ, 0.14 eV further from the gap, is left out.", "Holes, at Γ: the conductivity mass is 0.11, and α uses ⟨√m⟩² = 0.18. Summed over the polar modes, α is 0.40, and with a mean phonon of 23 meV the length √(ħ/2mω) is 30.8 Å. The polaron is bound by 9.0 meV, and its mass is 0.13. With the band's anisotropy, the coupling is taken to add to the polaron's mass as α = 0.56 would in a round band. By direction and band, the masses run from about 0.043 to 0.60 or more, so one mass stands for them only roughly.", "With so narrow a calculated gap, ε∞ and a light band's mass can be far off, and the polarons' values with them."]}, "run_times": {"this_property": ["r²SCAN+rVV10 finite-difference Γ-point phonons with their ground state (10 atoms, 140 k-points): 86 s on 16 vCPUs (AMD EPYC).", "r²SCAN DFPT permittivity and Born charges with their ground state (10 atoms, 140 k-points, further k-points of its own for the field's response): 3.4 min on 16 vCPUs (AMD EPYC).", "r²SCAN+rVV10 single point with band energies, 2 runs (10 atoms, 80 k-points): 9 s (bands at 105 k-points) and 18 s (bands at 393 k-points) on 16 vCPUs.", "r²SCAN+rVV10 single point with band energies, 3 runs (10 atoms, 80 k-points): from 26 s (bands at 1 k-point) to 28 s (bands at 5 k-points) on 4 vCPUs (Intel Xeon), summing to 80 s.", "Together these used 90 vCPU-minutes."]}}